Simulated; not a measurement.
{"title": "SiH₃Cl(g) → SiH₂Cl* + H*, at two bonded surface atoms (bare Ge and bare Ge) on otherwise H-covered Ge(110)", "sort": "dissociative adsorption", "process": "epitaxy on Ge from the vapour, or its doping, pretreatment or contamination", "equation": "SiH₃Cl(g) → SiH₂Cl* + H*", "surface": "H-covered Ge(110): unreconstructed. Each dangling bond bears H, except at the reacting site. The site is two bonded surface atoms (Ge and Ge), which are bare. What it costs to uncover a site isn't counted. In the equation, * marks a group on the surface.", "molecules": ["chlorosilane"], "series": [{"series": "dissociative adsorption, as the reaction changes (crystal: Ge; face: (110); cover of the other sites: H; at two bonded surface atoms (bare Ge and bare Ge))", "what_changes": "the reaction", "here": "SiH₃Cl(g) → SiH₂Cl* + H*"}, {"series": "dissociative adsorption, as the crystal changes (reaction: SiH₃Cl(g) → SiH₂Cl* + H*; face: (110); cover of the other sites: H; site: two bonded surface atoms)", "what_changes": "the crystal", "here": "Ge, at two bonded surface atoms (bare Ge and bare Ge)"}, {"series": "dissociative adsorption, as the face changes (reaction: SiH₃Cl(g) → SiH₂Cl* + H*; crystal: Ge; cover of the other sites: H)", "what_changes": "the face", "here": "(110), at two bonded surface atoms (bare Ge and bare Ge)"}], "method": {"slab": "The slab has 5 atomic layers, and was built at the bulk's r²SCAN+rVV10 lattice constants. Its lowest layer is held, as is the underside's ending of H. The top's reconstruction and cover were chosen, and weren't tested against others. For this record DFT relaxed all but the 24 held atoms of the slab's 82 (Ge₆₀H₂₂), in a periodic cell of 12.00 by 11.31 Å at 90° (1.36 nm²) that is 27.5 Å high.", "dft": "Plane-wave PAW DFT in our DFT code, with a cutoff of 510 eV (around which the plane waves fade out), a 2×2 mesh of k-points shifted from Γ by 0.5 and 0.5 of a step, Gaussian smearing of 0.02 eV and a dipole correction. Each gas is one molecule in a box, at the same cutoff. Structures were converged on r²SCAN+rVV10's own forces, to 0.03 eV/Å unless a doubt says otherwise, by our optimiser, in which a learned potential only chooses the next point. Each energy is then a single point with a search for lower electronic states, magnetic ones included. The values in HSE06-D3(BJ), rev-vdW-DF2 and RPBE are such single points on r²SCAN+rVV10's structures, and not those methods' own minima or saddles. RPBE has no dispersion term, so can put a state that dispersion binds, as it does a large adsorbed molecule, far too high.", "search": "Paths were searched with the potential PET-MAD (PET-MAD-S 1.6, learned from r²SCAN without spin), with D3(BJ) added. From 2 choices of reacting atoms it relaxed 112 poses with the bonds half made, tried to climb from 17 of them to saddles, and drove the bonds from 10 other starts, and found 9 paths, repeats included. 3 of the lowest paths were then tried in DFT. The record gives one that runs downhill from the gas if there is one, and otherwise the lowest, preferring those without side reactions. Each saddle has a negative curvature in DFT, and was followed down on both sides. A lower path, or another reaction altogether, may exist. Any barrier between the gas and the path's start wasn't searched for in DFT.", "clusters": "A value “on a cluster” is the slab's in HSE06-D3(BJ), plus the named method's less HSE06-D3(BJ)'s on H15ClGe6Si, which is cut from each structure around the reacting atoms, with H on its 10 cut bonds. A gas is its own cluster. Those runs are our DFT code's, all-electron and scalar-relativistic, with the functionals in x2c-TZVPPall with added diffuse functions, and with no counterpoise correction. CCSD(T) is on restricted Hartree–Fock orbitals, with a frozen core and frozen natural orbitals, in x2c-TZVPPall, and MP2 adds the step to x2c-QZVPPall with diffuse functions, without extrapolating. Whatever the cluster leaves out, such as most of a molecule's binding by dispersion, stays the hybrid's. As a test of the cut, the change from r²SCAN+rVV10 to HSE06-D3(BJ) in the barrier differs by 0.03 eV between cluster and slab, or 5% of that value.", "zero_point_terms": "They are harmonic, from the vibrations of 13 atoms at and around the reacting bonds, with all the others held. Each is for r²SCAN+rVV10's own states, and needn't suit a method whose value is between others.", "warnings": "The optimiser's points go through the program's interface for dynamics, which can warn of a trajectory's energy whenever the search jumps to an unrelated structure. A real change of electronic state at a given structure shows against its single point, and is then listed as a doubt."}, "known_errors": ["This sort of step missed our check against measurements. Against 3 measured activation energies of hydrides' and HCl's sticking on Si(001) and Ge(001), with zero-point terms added and the lowest of our mechanisms for each, r²SCAN+rVV10 was off by 0.33 eV on average (98% of their mean size), and too low in each. On the same structures the error was 0.26 eV (77%) in HSE06-D3(BJ), 0.21 eV (62%) in rev-vdW-DF2, 0.19 eV (57%) in RPBE. An apparent activation energy of sticking is only a rough measure of the saddle's energy from the gas.", "In 94 random steps of this kind, a second search with two to four times the tries found a path more than 0.1 eV lower, or one with no barrier, in 6, where barriers averaged 1.0 eV. Six slower ones hadn't ended, and neither search can find a mechanism that wasn't among its routes.", "On our structures, mostly of non-metals, VASP's single points repeated 133 of r²SCAN+rVV10's barriers to 0.008 eV on average (1% of their mean size), and 159 reaction energies to 0.012 eV (1%). A finer k-mesh moved such values by under 0.01 eV on average (under 1%), and by 0.17 eV at most.", "Energies are electronic ones, extrapolated to no smearing, with no zero-point, thermal or entropy terms and no spin–orbit coupling. They hold for this slab and coverage, and the slab's size wasn't varied for this case."], "reacting_bonds": {"site_and_mechanism": "SiH₂Cl goes to a surface Ge atom and H to the other", "bonds_to_form": ["Si83–Ge8", "H85–Ge4"], "bonds_to_break": ["Si83–H85"]}, "outcome": "One saddle was found on the path.", "values": [{"quantity": "barrier", "definition": "The energy of the saddle less that of the path's start.", "eV": {"r²SCAN+rVV10": 0.57, "CCSD(T) on a cluster": 0.73, "HSE06-D3(BJ)": 0.64, "rev-vdW-DF2": 0.75, "RPBE": 0.75, "ωB97M-V on a cluster": 0.76}, "agreement": "The slab's 3 methods with dispersion span 0.18 eV, or 32% of r²SCAN+rVV10's value.", "zero_point_term_to_add_eV": {"r²SCAN+rVV10": -0.03}}, {"quantity": "saddle's energy from the gas", "definition": "The energy of the saddle less that of the reactants apart. It's negative where the saddle lies below the gas's level.", "eV": {"r²SCAN+rVV10": 0.21, "CCSD(T) on a cluster": 0.34, "HSE06-D3(BJ)": 0.14, "rev-vdW-DF2": 0.46, "RPBE": 0.95, "ωB97M-V on a cluster": 0.34}, "agreement": "The slab's 3 methods with dispersion agree on the sign, and span 0.32 eV, or 152% of r²SCAN+rVV10's value. RPBE, without dispersion, has the same sign as r²SCAN+rVV10.", "zero_point_term_to_add_eV": {"r²SCAN+rVV10": -0.01}}, {"quantity": "reverse barrier", "definition": "The energy of the saddle less that of the path's end.", "eV": {"r²SCAN+rVV10": 1.9, "CCSD(T) on a cluster": 2.13, "HSE06-D3(BJ)": 1.98, "rev-vdW-DF2": 1.72, "RPBE": 1.69, "ωB97M-V on a cluster": 2.12}, "agreement": "The slab's 3 methods with dispersion span 0.26 eV, or 14% of r²SCAN+rVV10's value.", "zero_point_term_to_add_eV": {"r²SCAN+rVV10": -0.04}}, {"quantity": "largest rise", "definition": "Each method's own largest rise from one state to a later one, between the reactants and the products, among the states that it calculated. In r²SCAN+rVV10 it's from the path's start to the saddle.", "eV": {"r²SCAN+rVV10": 0.57, "CCSD(T) on a cluster": 0.73, "HSE06-D3(BJ)": 0.64, "rev-vdW-DF2": 0.75, "RPBE": 0.95, "ωB97M-V on a cluster": 0.76}, "agreement": "The slab's 3 methods with dispersion span 0.18 eV, or 32% of r²SCAN+rVV10's value.", "zero_point_term_to_add_eV": {"r²SCAN+rVV10": -0.03}}, {"quantity": "adsorption energy", "definition": "The energy of the path's start less that of the reactants apart. It's negative where the gas binds, before it reacts. Only places near the reacting sites were searched.", "eV": {"r²SCAN+rVV10": -0.36, "CCSD(T) on a cluster": -0.38, "HSE06-D3(BJ)": -0.5, "rev-vdW-DF2": -0.29, "RPBE": 0.2, "ωB97M-V on a cluster": -0.43}, "agreement": "The slab's 3 methods with dispersion agree on the sign, and span 0.21 eV, or 58% of r²SCAN+rVV10's value. RPBE, without dispersion, has the opposite sign to r²SCAN+rVV10.", "zero_point_term_to_add_eV": {"r²SCAN+rVV10": 0.01}}, {"quantity": "reaction energy", "definition": "The energy of the path's end less that of the reactants apart. It's negative where the step releases energy. The product is the minimum in which this path ends, and may not be the lowest.", "eV": {"r²SCAN+rVV10": -1.69, "CCSD(T) on a cluster": -1.79, "HSE06-D3(BJ)": -1.84, "rev-vdW-DF2": -1.27, "RPBE": -0.74, "ωB97M-V on a cluster": -1.78}, "agreement": "The slab's 3 methods with dispersion agree on the sign, and span 0.57 eV, or 34% of r²SCAN+rVV10's value. RPBE, without dispersion, has the same sign as r²SCAN+rVV10.", "zero_point_term_to_add_eV": {"r²SCAN+rVV10": 0.03}}], "rate_constants": {"about": "log₁₀ of rates in s⁻¹ over one saddle at one site, by harmonic transition-state theory. Each takes its method's energies, and r²SCAN+rVV10's quantum vibrations of the atoms that the zero-point terms cover, with those under 50 cm⁻¹ raised to that. The spread is that of the methods with dispersion. It isn't the whole error, since tunnelling, other paths, anharmonic motion and the other atoms' entropy are left out. None is given where a barrier is too low for the theory, or from a molecule that the method binds by under 3kT. They haven't been checked against measurements, and aren't rates of growth or etching.", "tables": [{"of": "From the gas over the saddle. It's for a free site and an ideal gas at 1 Torr, and holds while adsorbed molecules mostly desorb again. None is given where they would mostly fill the site.", "rates": [{"celsius": 300, "log10_per_second": {"r²SCAN+rVV10": -0.8, "CCSD(T) on a cluster": -2.0, "HSE06-D3(BJ)": -0.1, "rev-vdW-DF2": -2.9, "RPBE": -7.3, "ωB97M-V on a cluster": -1.9}, "spread_in_decades": 2.8}, {"celsius": 400, "log10_per_second": {"r²SCAN+rVV10": -0.4, "CCSD(T) on a cluster": -1.4, "HSE06-D3(BJ)": 0.1, "rev-vdW-DF2": -2.3, "RPBE": -6.0, "ωB97M-V on a cluster": -1.4}, "spread_in_decades": 2.4}, {"celsius": 500, "log10_per_second": {"r²SCAN+rVV10": -0.2, "CCSD(T) on a cluster": -1.0, "HSE06-D3(BJ)": 0.3, "rev-vdW-DF2": -1.8, "RPBE": -5.0, "ωB97M-V on a cluster": -1.0}, "spread_in_decades": 2.1}]}, {"of": "From the path's start over the saddle. The molecule can desorb instead, so this doesn't rank gases by how readily they react.", "rates": [{"celsius": 300, "log10_per_second": {"r²SCAN+rVV10": 6.9, "CCSD(T) on a cluster": 5.5, "HSE06-D3(BJ)": 6.3, "rev-vdW-DF2": 5.3, "RPBE": null, "ωB97M-V on a cluster": 5.2}, "spread_in_decades": 1.7}, {"celsius": 400, "log10_per_second": {"r²SCAN+rVV10": 7.6, "CCSD(T) on a cluster": 6.4, "HSE06-D3(BJ)": 7.1, "rev-vdW-DF2": 6.3, "RPBE": null, "ωB97M-V on a cluster": 6.2}, "spread_in_decades": 1.4}, {"celsius": 500, "log10_per_second": {"r²SCAN+rVV10": 8.1, "CCSD(T) on a cluster": 7.1, "HSE06-D3(BJ)": 7.7, "rev-vdW-DF2": 7.0, "RPBE": null, "ωB97M-V on a cluster": 6.9}, "spread_in_decades": 1.2}]}, {"of": "Backwards from the path's end over the saddle.", "rates": [{"celsius": 300, "log10_per_second": {"r²SCAN+rVV10": -3.5, "CCSD(T) on a cluster": -5.5, "HSE06-D3(BJ)": -4.2, "rev-vdW-DF2": -2.0, "RPBE": -1.6, "ωB97M-V on a cluster": -5.5}, "spread_in_decades": 3.5}, {"celsius": 400, "log10_per_second": {"r²SCAN+rVV10": -1.0, "CCSD(T) on a cluster": -2.8, "HSE06-D3(BJ)": -1.7, "rev-vdW-DF2": 0.3, "RPBE": 0.5, "ωB97M-V on a cluster": -2.7}, "spread_in_decades": 3.1}, {"celsius": 500, "log10_per_second": {"r²SCAN+rVV10": 0.8, "CCSD(T) on a cluster": -0.7, "HSE06-D3(BJ)": 0.2, "rev-vdW-DF2": 1.9, "RPBE": 2.2, "ωB97M-V on a cluster": -0.7}, "spread_in_decades": 2.6}]}]}, "states": {"about": "All of these are r²SCAN+rVV10's, unless a key names another method. An atom's number is its place in the cell, and a bonded neighbour is any atom within about 1.3 times the sum of the covalent radii, which at a saddle can be a mere contact. Energies count from the surface before the step, with any arriving gas far away. An imaginary wavenumber is from DFT's curvature along a direction that the optimiser's model gave, so its size is a lower limit. Stiff vibrations are the harmonic ones above 1300 cm⁻¹, of the atoms around the reacting bonds alone. Bader's charges are left out where their basins were doubtful, and on a slab with covalent bonds between like atoms, where their signs can mislead. Löwdin's are on another scale, and are too positive by the electrons that their orbitals miss, as their mean shows. A slab's gap and edges are those of the whole thin slab at its k-points, surface states and underside included, so they aren't the material's own. Those points omit Γ, so they can overstate even the slab's gap, and serve only to compare states. Where a molecule has no bound empty level, its LUMO is a state of its box. The dipole is the whole cell's, and is positive where its positive end is on top.", "in_order": [{"state": "the surface before the step", "is": "a minimum", "stiff_vibrations_per_cm": [2015, 2043], "bonded_neighbours_Å": {"Ge4": "Ge8 2.43, Ge7 2.43, Ge16 2.43", "Ge8": "Ge4 2.43, Ge5 2.50, Ge20 2.57"}, "loewdin_charges_e": {"Ge4": 0.18, "Ge8": -0.08, "mean of all atoms": 0.03}, "gap_eV": {"r²SCAN+rVV10": 0.98, "HSE06-D3(BJ)": 1.33}, "band_edges_from_the_vacuum_eV": {"r²SCAN+rVV10": {"highest_filled": -5.0, "lowest_empty": -4.02}, "HSE06-D3(BJ)": {"highest_filled": -5.14, "lowest_empty": -3.81}}, "dipole_e_Å": -0.06}, {"state": "the arriving gas", "is": "a molecule of SiH₃Cl", "lengths_Å": {"Si83–H85": 1.48}, "stiff_vibrations_per_cm": [2246, 2255, 2256], "bonded_neighbours_Å": {"Si83": "H86 1.48, H85 1.48, H87 1.48, Cl84 2.05", "H85": "Si83 1.48"}, "loewdin_charges_e": {"Si83": 0.8, "H85": -0.08, "mean of all atoms": 0.06}, "homo_lumo_gap_eV": {"r²SCAN+rVV10": 7.31, "HSE06-D3(BJ)": 7.88}}, {"state": "the path's start", "is": "a minimum", "energy_eV": -0.36, "lengths_Å": {"Si83–Ge8": 3.73, "H85–Ge4": 2.11, "Si83–H85": 1.52}, "stiff_vibrations_per_cm": [1976, 2009, 2039, 2259, 2280], "bonded_neighbours_Å": {"Ge4": "Ge16 2.44, Ge7 2.44, Ge8 2.46", "Ge8": "Ge4 2.46, Ge5 2.50, Ge20 2.55", "Si83": "H87 1.47, H86 1.47, H85 1.52, Cl84 2.05", "H85": "Si83 1.52"}, "loewdin_charges_e": {"Ge4": 0.18, "Ge8": -0.12, "Si83": 0.79, "H85": -0.09, "mean of all atoms": 0.03}, "gap_eV": {"r²SCAN+rVV10": 1.25, "HSE06-D3(BJ)": 1.61}, "dipole_e_Å": 0.02}, {"state": "the saddle", "is": "a saddle", "energy_eV": 0.21, "lengths_Å": {"Si83–Ge8": 2.68, "H85–Ge4": 1.66, "Si83–H85": 1.79}, "angles_deg": {"H85–Si83–Ge8": 81, "Si83–H85–Ge4": 106}, "imaginary_wavenumber_per_cm": 134, "stiff_vibrations_per_cm": [1590, 2025, 2047, 2205, 2253], "bonded_neighbours_Å": {"Ge4": "H85 1.66, Ge16 2.45, Ge8 2.45, Ge7 2.46, Si83 2.75", "Ge8": "Ge4 2.45, Ge20 2.46, Ge5 2.46, Si83 2.68", "Si83": "H87 1.48, H86 1.48, H85 1.79, Cl84 2.11, Ge8 2.68, Ge4 2.75", "H85": "Ge4 1.66, Si83 1.79"}, "loewdin_charges_e": {"Ge4": 0.11, "Ge8": -0.15, "Si83": 0.76, "H85": -0.03, "mean of all atoms": 0.03}, "gap_eV": {"r²SCAN+rVV10": 1.46, "HSE06-D3(BJ)": 1.83}, "dipole_e_Å": -0.17}, {"state": "the path's end", "is": "a minimum", "energy_eV": -1.69, "lengths_Å": {"Si83–Ge8": 2.39, "H85–Ge4": 1.54, "Si83–H85": 4.12}, "stiff_vibrations_per_cm": [2036, 2051, 2054, 2207, 2237], "bonded_neighbours_Å": {"Ge4": "H85 1.54, Ge7 2.43, Ge16 2.44, Ge8 2.44", "Ge8": "Si83 2.39, Ge5 2.44, Ge4 2.44, Ge20 2.44", "Si83": "H86 1.48, H87 1.48, Cl84 2.07, Ge8 2.39", "H85": "Ge4 1.54"}, "loewdin_charges_e": {"Ge4": 0.1, "Ge8": -0.05, "Si83": 0.65, "H85": -0.02, "mean of all atoms": 0.03}, "gap_eV": {"r²SCAN+rVV10": 2.1, "HSE06-D3(BJ)": 2.46}, "dipole_e_Å": -0.14}]}, "structures": {"about": "Positions in Å of the reacting groups and the atoms that hold them, with the vacuum along +z. The slab is periodic in its plane, so two bonded atoms may be printed a cell apart. The minima and saddles are r²SCAN+rVV10's.", "the path's start": "Ge4 2.19 4.56 14.85; Ge5 5.93 4.32 15.20; Ge7 0.02 5.65 15.14; Ge8 4.07 5.93 15.65; Ge16 2.02 2.80 13.18; Ge20 3.96 7.00 13.33; Si83 2.39 3.40 17.81; Cl84 1.74 1.82 18.94; H85 1.94 3.14 16.39; H86 1.75 4.65 18.27; H87 3.87 3.47 17.83", "the saddle": "Ge4 2.12 4.45 14.90; Ge5 5.94 4.28 15.18; Ge7 -0.01 5.66 15.15; Ge8 4.06 5.86 15.42; Ge16 2.00 2.73 13.17; Ge20 4.01 7.10 13.29; Si83 2.65 5.02 17.53; Cl84 1.07 4.09 18.57; H85 2.24 3.72 16.38; H86 2.34 6.41 17.90; H87 3.88 4.40 18.07", "the path's end": "Ge4 2.01 4.26 15.20; Ge5 6.00 4.24 15.17; Ge7 0.00 5.64 15.20; Ge8 4.01 5.65 15.22; Ge16 2.01 2.83 13.22; Ge20 4.00 7.08 13.24; Si83 4.13 6.78 17.33; Cl84 2.69 5.96 18.57; H85 2.01 3.36 16.45; H86 3.88 8.23 17.28; H87 5.45 6.53 17.96"}, "run_times": ["relaxations with the learned potential PET-MAD and D3(BJ) (82 atoms): 18 s on 8 vCPUs (Intel Xeon).", "search for the step's paths with the learned potential PET-MAD and D3(BJ) (87 atoms): 1,165 s on 16 vCPUs (AMD EPYC).", "r²SCAN+rVV10 relaxation in our DFT code, with the learned potential PET-MAD choosing the steps, 4 runs (82 to 87 atoms): 84 to 199 s each on 16 vCPUs (AMD EPYC).", "r²SCAN+rVV10 single point in our DFT code, with a search for lower electronic states, 7 runs (82 to 87 atoms): 138 to 286 s each on 16 vCPUs (AMD EPYC, Intel Xeon, Intel Xeon 6975P-C).", "r²SCAN+rVV10 relaxation of a molecule in our DFT code, with the learned potential PET-MAD choosing the steps (5 atoms): 15 s on 8 vCPUs (AMD EPYC).", "r²SCAN+rVV10 single point of a molecule in our DFT code, with a search for lower electronic states (5 atoms): 17 s on 8 vCPUs (AMD EPYC).", "r²SCAN+rVV10 search for saddles and their ends in our DFT code, with the learned potential PET-MAD choosing the steps (87 atoms): 1,264 s on 16 vCPUs (AMD EPYC).", "rev-vdW-DF2 single point of a molecule in our DFT code, with a search for lower electronic states (5 atoms): 19 s on 8 vCPUs (AMD EPYC).", "RPBE single point of a molecule in our DFT code, with a search for lower electronic states (5 atoms): 10 s on 8 vCPUs (AMD EPYC).", "HSE06-D3(BJ) single point of a molecule in our DFT code, with a search for lower electronic states (5 atoms): 18 s on 8 vCPUs (AMD EPYC).", "rev-vdW-DF2 single point in our DFT code, with a search for lower electronic states (82 atoms): 182 s on 16 vCPUs (AMD EPYC).", "RPBE single point in our DFT code, with a search for lower electronic states (82 atoms): 160 s on 16 vCPUs (Intel Xeon).", "HSE06-D3(BJ) single point in our DFT code, with a search for lower electronic states (82 atoms): 23 s on one H200.", "rev-vdW-DF2 single points on 3 structures in our DFT code, with a search for lower electronic states (87 atoms): 374 s on 16 vCPUs (Intel Xeon).", "RPBE single points on 3 structures in our DFT code, with a search for lower electronic states (87 atoms): 392 s on 16 vCPUs (Intel Xeon).", "HSE06-D3(BJ) single points on 3 structures in our DFT code, with a search for lower electronic states (87 atoms): 81 s on one H100.", "r²SCAN+rVV10 force constants by finite differences in our DFT code, 4 runs (82 to 87 atoms): 974 to 3,315 s each on 16 vCPUs (AMD EPYC, Intel Xeon).", "r²SCAN+rVV10 force constants by finite differences in our DFT code (5 atoms): 81 s on 8 vCPUs (AMD EPYC).", "single points of a molecule or a capped cluster in HSE06-D3(BJ), ωB97M-V, r²SCAN+rVV10, in a triple-zeta basis, in our DFT code, 5 runs (5 to 23 atoms): 8 to 133 s each on 8 vCPUs (AMD EPYC, Intel Xeon).", "CCSD(T) of a molecule or a capped cluster in a triple-zeta basis, with MP2 in a quadruple-zeta one, in our DFT code, 4 runs (18 to 23 atoms): 76 to 443 s each on 32 vCPUs (AMD EPYC).", "CCSD(T) of a molecule or a capped cluster in a triple-zeta basis, with MP2 in a quadruple-zeta one, in our DFT code (5 atoms): 10 s on 8 vCPUs (AMD EPYC)."]}